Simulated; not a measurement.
{"formula": "Ti3V2W(PO4)6", "space_group": "R3", "property": "infrared spectrum", "method": {"name": "r²SCAN+U (U = 1.4 eV on Ti, 1 eV on V and 3 eV on W), from the harmonic vibrations at Γ and the Born charges, with those charges from Berry phases, and with the electronic permittivity in HSE06", "program": "dft", "known_error": "In our tests of r²SCAN on 200 measured infrared and Raman lines of 41 crystals, half of the frequencies were within 1.6% and nine in ten within 7%, soft ones worst, but no intensity was compared with a measurement; none of those tests was on a magnet."}, "notes": ["In our tests HSE06's electronic permittivity was 5% below the measured one in MnO, and 7 to 25% below PBEsol+U's in four oxides.", "By symmetry, the optical modes are 35A + 35E, seen in both Raman and infrared spectra.", "Only a few kinds of bond are examined in naming a mode's motion, so it may also stretch others.", "The lines are at their harmonic, transverse frequencies. Stability away from Γ wasn't calculated. Intensities are areas, averaged over directions and for a mole of the formula as it's written. A relative one has the largest as 100. Brackets give the direction of the field that is absorbed. Only the main shares of the kinetic energy are given.", "The values leave out spin–orbit coupling.", "The remaining notes are on the crystal's structure and ground state.", "The gap in r²SCAN+U may be too narrow, but a U on Mo or W can also open a gap in a crystal that is really a metal.", "The magnetic orders were compared without spin–orbit coupling, which is strong on W, and can change which is lowest.", "r²SCAN+U can choose the wrong magnetic order, or give one to a crystal that really has none."], "caution": "The crystal's structure or ground state is in some doubt; see the notes after the results.", "structure": {"cell": {"a": 8.655, "c": 20.748}, "sites": [["Ti", "3a", 0, 0, 0], ["Ti", "3a", 0, 0, 0.2114], ["Ti", "3a", 0, 0, 0.5043], ["V", "3a", 0, 0, 0.3569], ["V", "3a", 0, 0, 0.8604], ["W", "3a", 0, 0, 0.7202], ["P", "9b", 0.0074, 0.7104, 0.1074], ["P", "9b", 0.0389, 0.3685, 0.2753], ["O", "9b", 0.0086, 0.1758, 0.2774], ["O", "9b", 0.0254, 0.8278, 0.1656], ["O", "9b", 0.0218, 0.8266, 0.7876], ["O", "9b", 0.1308, 0.4543, 0.3373], ["O", "9b", 0.1313, 0.6675, 0.7121], ["O", "9b", 0.1527, 0.4742, 0.2167], ["O", "9b", 0.1654, 0.4771, 0.5995], ["O", "9b", 0.1713, 0.6835, 0.1027]], "relaxed_in": "r²SCAN+U (U = 1.4 eV on Ti, 1 eV on V and 3 eV on W)", "starting_structure": "a calculated one from the Materials Project"}, "values": {"infrared_active_lines": 70, "strongest_line_cm-1": 942, "its_intensity_km_per_mol": 8932, "total_intensity_km_per_mol": 40258, "highest_polar_longitudinal_frequency_cm-1": 1224, "lines": [{"frequency_cm-1": 97, "symmetry": "E (⊥ c)", "relative_intensity": 0, "raman_active": true, "kinetic_energy": "O 62%, W 23%"}, {"frequency_cm-1": 106, "symmetry": "A (∥ c)", "relative_intensity": 0, "raman_active": true, "kinetic_energy": "O 59%, W 21%"}, {"frequency_cm-1": 107, "symmetry": "E (⊥ c)", "relative_intensity": 0, "raman_active": true, "kinetic_energy": "O 80%"}, {"frequency_cm-1": 111, "symmetry": "A (∥ c)", "relative_intensity": 0, "raman_active": true, "kinetic_energy": "O 90%", "motion": "turns PO₄ groups"}, {"frequency_cm-1": 143, "symmetry": "A (∥ c)", "relative_intensity": 0, "raman_active": true, "kinetic_energy": "O 53%, W 22%"}, {"frequency_cm-1": 145, "symmetry": "E (⊥ c)", "relative_intensity": 0, "raman_active": true, "kinetic_energy": "O 47%, W 20%"}, {"frequency_cm-1": 154, "symmetry": "E (⊥ c)", "relative_intensity": 0, "raman_active": true, "kinetic_energy": "O 57%"}, {"frequency_cm-1": 159, "symmetry": "A (∥ c)", "relative_intensity": 0, "raman_active": true, "kinetic_energy": "O 85%", "motion": "turns PO₄ groups"}, {"frequency_cm-1": 163, "symmetry": "A (∥ c)", "relative_intensity": 0, "raman_active": true, "kinetic_energy": "O 68%, P 17%"}, {"frequency_cm-1": 175, "symmetry": "E (⊥ c)", "relative_intensity": 0, "raman_active": true, "kinetic_energy": "V 39%, O 38%"}, {"frequency_cm-1": 183, "symmetry": "A (∥ c)", "relative_intensity": 0, "raman_active": true, "kinetic_energy": "O 66%, P 24%", "motion": "shifts PO₄ groups"}, {"frequency_cm-1": 191, "symmetry": "E (⊥ c)", "relative_intensity": 0, "raman_active": true, "kinetic_energy": "O 49%, Ti 19%, V 17%"}, {"frequency_cm-1": 202, "symmetry": "E (⊥ c)", "relative_intensity": 0, "raman_active": true, "kinetic_energy": "V 50%, O 33%"}, {"frequency_cm-1": 215, "symmetry": "E (⊥ c)", "relative_intensity": 0, "raman_active": true, "kinetic_energy": "O 70%"}, {"frequency_cm-1": 216, "symmetry": "A (∥ c)", "relative_intensity": 0, "raman_active": true, "kinetic_energy": "O 66%, V 17%"}, {"frequency_cm-1": 224, "symmetry": "A (∥ c)", "relative_intensity": 4, "raman_active": true, "kinetic_energy": "O 54%, V 31%"}, {"frequency_cm-1": 227, "symmetry": "E (⊥ c)", "relative_intensity": 1, "raman_active": true, "kinetic_energy": "O 67%"}, {"frequency_cm-1": 246, "symmetry": "A (∥ c)", "relative_intensity": 0, "raman_active": true, "kinetic_energy": "O 79%"}, {"frequency_cm-1": 247, "symmetry": "E (⊥ c)", "relative_intensity": 0, "raman_active": true, "kinetic_energy": "O 66%, V 17%"}, {"frequency_cm-1": 250, "symmetry": "A (∥ c)", "relative_intensity": 0, "raman_active": true, "kinetic_energy": "O 47%, V 21%"}, {"frequency_cm-1": 256, "symmetry": "E (⊥ c)", "relative_intensity": 3, "raman_active": true, "kinetic_energy": "O 68%, V 17%"}, {"frequency_cm-1": 261, "symmetry": "A (∥ c)", "relative_intensity": 0, "raman_active": true, "kinetic_energy": "O 73%, P 20%"}, {"frequency_cm-1": 273, "symmetry": "E (⊥ c)", "relative_intensity": 0, "raman_active": true, "kinetic_energy": "O 82%", "motion": "turns PO₄ groups"}, {"frequency_cm-1": 284, "symmetry": "A (∥ c)", "relative_intensity": 0, "raman_active": true, "kinetic_energy": "V 40%, Ti 34%, O 25%"}, {"frequency_cm-1": 288, "symmetry": "A (∥ c)", "relative_intensity": 0, "raman_active": true, "kinetic_energy": "O 61%, V 25%"}, {"frequency_cm-1": 294, "symmetry": "E (⊥ c)", "relative_intensity": 4, "raman_active": true, "kinetic_energy": "O 78%"}, {"frequency_cm-1": 309, "symmetry": "A (∥ c)", "relative_intensity": 0, "raman_active": true, "kinetic_energy": "O 54%, Ti 42%"}, {"frequency_cm-1": 318, "symmetry": "E (⊥ c)", "relative_intensity": 7, "raman_active": true, "kinetic_energy": "O 69%"}, {"frequency_cm-1": 336, "symmetry": "A (∥ c)", "relative_intensity": 8, "raman_active": true, "kinetic_energy": "O 45%, Ti 34%"}, {"frequency_cm-1": 337, "symmetry": "E (⊥ c)", "relative_intensity": 11, "raman_active": true, "kinetic_energy": "O 61%, Ti 33%"}, {"frequency_cm-1": 367, "symmetry": "E (⊥ c)", "relative_intensity": 44, "raman_active": true, "kinetic_energy": "O 61%, Ti 35%"}, {"frequency_cm-1": 371, "symmetry": "E (⊥ c)", "relative_intensity": 2, "raman_active": true, "kinetic_energy": "O 69%, Ti 27%"}, {"frequency_cm-1": 373, "symmetry": "A (∥ c)", "relative_intensity": 1, "raman_active": true, "kinetic_energy": "O 78%, P 19%"}, {"frequency_cm-1": 385, "symmetry": "E (⊥ c)", "relative_intensity": 15, "raman_active": true, "kinetic_energy": "O 92%", "motion": "bends PO₄ groups"}, {"frequency_cm-1": 392, "symmetry": "A (∥ c)", "relative_intensity": 29, "raman_active": true, "kinetic_energy": "Ti 49%, O 38%"}, {"frequency_cm-1": 427, "symmetry": "A (∥ c)", "relative_intensity": 0, "raman_active": true, "kinetic_energy": "O 95%", "motion": "bends PO₄ groups"}, {"frequency_cm-1": 438, "symmetry": "A (∥ c)", "relative_intensity": 0, "raman_active": true, "kinetic_energy": "O 93%", "motion": "bends PO₄ groups"}, {"frequency_cm-1": 442, "symmetry": "E (⊥ c)", "relative_intensity": 3, "raman_active": true, "kinetic_energy": "O 80%, Ti 17%", "motion": "bends PO₄ groups"}, {"frequency_cm-1": 451, "symmetry": "E (⊥ c)", "relative_intensity": 0, "raman_active": true, "kinetic_energy": "O 96%", "motion": "bends PO₄ groups"}, {"frequency_cm-1": 470, "symmetry": "E (⊥ c)", "relative_intensity": 0, "raman_active": true, "kinetic_energy": "O 99%", "motion": "bends PO₄ groups"}, {"frequency_cm-1": 474, "symmetry": "A (∥ c)", "relative_intensity": 0, "raman_active": true, "kinetic_energy": "O 90%", "motion": "bends PO₄ groups"}, {"frequency_cm-1": 484, "symmetry": "A (∥ c)", "relative_intensity": 0, "raman_active": true, "kinetic_energy": "O 92%", "motion": "bends PO₄ groups"}, {"frequency_cm-1": 533, "symmetry": "E (⊥ c)", "relative_intensity": 0, "raman_active": true, "kinetic_energy": "O 60%, P 38%", "motion": "bends PO₄ groups"}, {"frequency_cm-1": 539, "symmetry": "E (⊥ c)", "relative_intensity": 0, "raman_active": true, "kinetic_energy": "O 59%, P 36%", "motion": "bends PO₄ groups"}, {"frequency_cm-1": 547, "symmetry": "A (∥ c)", "relative_intensity": 0, "raman_active": true, "kinetic_energy": "O 60%, P 37%", "motion": "bends PO₄ groups"}, {"frequency_cm-1": 551, "symmetry": "A (∥ c)", "relative_intensity": 0, "raman_active": true, "kinetic_energy": "O 57%, P 38%", "motion": "bends PO₄ groups"}, {"frequency_cm-1": 557, "symmetry": "E (⊥ c)", "relative_intensity": 0, "raman_active": true, "kinetic_energy": "O 60%, P 33%", "motion": "bends PO₄ groups"}, {"frequency_cm-1": 558, "symmetry": "A (∥ c)", "relative_intensity": 2, "raman_active": true, "kinetic_energy": "O 59%, P 36%", "motion": "bends PO₄ groups"}, {"frequency_cm-1": 569, "symmetry": "E (⊥ c)", "relative_intensity": 0, "raman_active": true, "kinetic_energy": "O 63%, P 30%", "motion": "bends PO₄ groups"}, {"frequency_cm-1": 573, "symmetry": "A (∥ c)", "relative_intensity": 0, "raman_active": true, "kinetic_energy": "O 60%, P 28%", "motion": "bends PO₄ groups"}, {"frequency_cm-1": 642, "symmetry": "A (∥ c)", "relative_intensity": 13, "raman_active": true, "kinetic_energy": "O 60%, P 38%", "motion": "bends PO₄ groups"}, {"frequency_cm-1": 665, "symmetry": "E (⊥ c)", "relative_intensity": 0, "raman_active": true, "kinetic_energy": "O 62%, P 29%", "motion": "bends PO₄ groups"}, {"frequency_cm-1": 671, "symmetry": "E (⊥ c)", "relative_intensity": 0, "raman_active": true, "kinetic_energy": "O 63%, P 28%", "motion": "bends PO₄ groups"}, {"frequency_cm-1": 696, "symmetry": "A (∥ c)", "relative_intensity": 0, "raman_active": true, "kinetic_energy": "O 68%, P 23%", "motion": "bends PO₄ groups"}, {"frequency_cm-1": 942, "symmetry": "E (⊥ c)", "relative_intensity": 100, "raman_active": true, "kinetic_energy": "O 64%, P 35%", "motion": "stretches P–O antisymmetrically"}, {"frequency_cm-1": 955, "symmetry": "E (⊥ c)", "relative_intensity": 31, "raman_active": true, "kinetic_energy": "O 65%, P 34%", "motion": "stretches P–O antisymmetrically"}, {"frequency_cm-1": 964, "symmetry": "E (⊥ c)", "relative_intensity": 16, "raman_active": true, "kinetic_energy": "O 65%, P 35%", "motion": "stretches P–O antisymmetrically"}, {"frequency_cm-1": 985, "symmetry": "E (⊥ c)", "relative_intensity": 28, "raman_active": true, "kinetic_energy": "O 64%, P 36%", "motion": "stretches P–O antisymmetrically"}, {"frequency_cm-1": 991, "symmetry": "A (∥ c)", "relative_intensity": 27, "raman_active": true, "kinetic_energy": "O 69%, P 31%", "motion": "stretches P–O antisymmetrically"}, {"frequency_cm-1": 995, "symmetry": "A (∥ c)", "relative_intensity": 0, "raman_active": true, "kinetic_energy": "O 65%, P 34%", "motion": "stretches P–O antisymmetrically"}, {"frequency_cm-1": 1020, "symmetry": "E (⊥ c)", "relative_intensity": 7, "raman_active": true, "kinetic_energy": "O 87%", "motion": "stretches P–O"}, {"frequency_cm-1": 1030, "symmetry": "A (∥ c)", "relative_intensity": 0, "raman_active": true, "kinetic_energy": "O 90%", "motion": "stretches P–O"}, {"frequency_cm-1": 1033, "symmetry": "E (⊥ c)", "relative_intensity": 6, "raman_active": true, "kinetic_energy": "O 87%", "motion": "stretches P–O"}, {"frequency_cm-1": 1051, "symmetry": "A (∥ c)", "relative_intensity": 0, "raman_active": true, "kinetic_energy": "O 91%", "motion": "stretches P–O"}, {"frequency_cm-1": 1092, "symmetry": "E (⊥ c)", "relative_intensity": 27, "raman_active": true, "kinetic_energy": "O 67%, P 33%", "motion": "stretches P–O antisymmetrically"}, {"frequency_cm-1": 1095, "symmetry": "A (∥ c)", "relative_intensity": 2, "raman_active": true, "kinetic_energy": "O 68%, P 32%", "motion": "stretches P–O antisymmetrically"}, {"frequency_cm-1": 1131, "symmetry": "A (∥ c)", "relative_intensity": 22, "raman_active": true, "kinetic_energy": "O 71%, P 29%", "motion": "stretches P–O antisymmetrically"}, {"frequency_cm-1": 1162, "symmetry": "E (⊥ c)", "relative_intensity": 14, "raman_active": true, "kinetic_energy": "O 68%, P 31%", "motion": "stretches P–O antisymmetrically"}, {"frequency_cm-1": 1163, "symmetry": "A (∥ c)", "relative_intensity": 1, "raman_active": true, "kinetic_energy": "O 63%, P 37%", "motion": "stretches P–O antisymmetrically"}, {"frequency_cm-1": 1205, "symmetry": "A (∥ c)", "relative_intensity": 10, "raman_active": true, "kinetic_energy": "O 66%, P 34%", "motion": "stretches P–O antisymmetrically"}]}, "ground_state": {"method": "r²SCAN+U", "program": "dft", "energy_above_hull_meV_per_atom": 27, "magnetic_order": "ferrimagnetic", "kind_of_order_is_decided_in_this_method": false}, "notes_on_the_results": {"notes": ["The Born charges, as means over directions and each element's atoms, are 5.12 for Ti, 2.21 for V, 3.32 for W, 4.21 for P and −2.02 for O. A line's dipole needn't follow from the mean Born charges, since their principal values run from 4.06 to 6.01 for Ti, from 1.83 to 2.91 for V, from 3.28 to 5.01 for P and from −4.41 to −0.95 for O.", "The remaining notes are on the crystal's structure and ground state.", "The lowest calculated mixture of competing phases rests on the fitted energy of W, with which that metal's compounds are usually off by 0.1 eV for each of its atoms, and seldom by over 0.3. Alloys and other metal-rich compounds of W are left out in r²SCAN+U, and one of them might lower the mixture.", "The magnetic order is undecided, since the lowest states are too close to rank with confidence."]}, "run_times": {"this_property": ["r²SCAN+U finite-difference Γ-point phonons with their ground state (36 atoms, 4×4×4 k-mesh, spin-polarised): 64 min on 16 vCPUs (Intel Xeon).", "r²SCAN+U single point with Berry-phase polarisation, 73 runs (36 atoms, 5×5×5 k-mesh, spin-polarised): 56 s to 5.2 min each on 16 vCPUs (Intel Xeon), summing to 3.4 h.", "HSE06 single point (36 atoms, 3×3×3 k-mesh, spin-polarised): 8.4 min on 16 vCPUs (Intel Xeon).", "HSE06 DFPT permittivity and Born charges with their ground state (36 atoms, 3×3×3 k-mesh, further k-points of its own for the field's response, spin-polarised): 11 min on 32 vCPUs (Intel Xeon).", "Together these used 80 vCPU-hours."]}}